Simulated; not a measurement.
{"material": "amorphous Al₀.₉Ta₀.₁O₁.₆ on InGaSb₂", "family": "amorphous insulators on silicon, germanium and other cubic channels", "design": {"channel": "InGaSb2", "host": "Al", "guest": "Ta", "share": 0.1, "nitrogen": 0}, "what": "one periodic stack of amorphous Al₀.₉Ta₀.₁O₁.₆ and InGaSb₂(001), with two interfaces", "formula": "Al67Ga24In24Ta7O130Sb40", "method": "A stack is periodic, with two abrupt interfaces on InGaSb₂(001), and has no native oxide, interlayer, hydrogen or fixed charge. Both of the channel's faces end in Ga and In. The insulator has just enough extra anions to take the electrons of the faces' cut bonds. The channel is an unstrained, ordered cell of eight atoms, and not a random alloy. The insulator was melted and quenched between the faces by the learned potential PET-MAD, with every mass set to 25 u, under restraints that keep the channel whole, its back bonds free of anions, the anions apart and the film unpolarised. Then r²SCAN relaxed it for up to about eight steps at one k-point, with the channel's inner planes held, and lined up the two sides by the potentials at their atoms. The insulator's edges are medians over 6 cells of the glass alone, which PET-MAD quenched and r²SCAN relaxed. They are from PBE0 with 1/ε∞ of exact exchange, in one snapshot of PET-MAD's zero-point and 300 K vibrations. The channel's edges are HSE06's at r²SCAN's lattice, with the valence edge raised as spin–orbit coupling raises r²SCAN's. The code is our DFT code, but for the channel's lattice and spin–orbit shift and the glass's ε∞, which are VASP's.", "check_against_measurements": {"summary": "This method failed its check, against internal photoemission from one group on 12 channels and photoemission from seven groups on silicon. Between channels, a change in the insulator's conduction edge over the channel's valence edge was 0.68 eV off (root mean square), where 0.5 was allowed and predicting no change gives 0.70. A change of insulator was 0.69 eV off for electrons, against 0.64, and 0.87 for holes, against 0.92. Without silica, both were about twice as far off as predicting no change. Against internal photoemission, the conduction edges of insulators other than silica lay 0.5 eV too low on silicon, on average, and 0.5 eV too high on germanium. Barriers for holes were 0.7 eV too high on average, and Al₂O₃'s and HfO₂'s on silicon 0.9 to 2.3 eV too high. Nine of the alloy channels weren't compared, SiGe among them. The channel's gap, which the barrier for electrons subtracts, is unchecked, as are the density, the permittivity and the bonds.", "properties": {}}, "caveats": ["The potential feels no long-range field, and it sets where the ions near the interface end up, and so the interface's dipole. Melting eight pairs again in r²SCAN moved their mean barriers by up to 0.7 eV, and the standard errors leave that out.", "A stack has a gap if r²SCAN gives it over 0.3 eV at its one k-point. The others are averaged in, and the mean is unsound if they are the majority.", "By our own rule, a cell is partly crystallised if its cations' strongest Bragg peak is over half a perfect crystal's. Glassy ones have 0.15 to 0.4 of it, and some lie between.", "The hybrid's gaps of these glasses can miss those of real films by about 2 eV either way. Silica's is 9.9 eV against a measured 8.9 (Afanas'ev and Stesmans, 2000)."], "caution": "Some of these results are doubtful; see the notes after them.", "this_stack": {"electron_barrier_ev": 3.26, "hole_barrier_ev": 3.773, "r2scan_gap_at_one_k_point_ev": 0.874}, "mean_of_all_stacks": {"electron_barrier_ev": 3.207, "hole_barrier_ev": 3.828, "percent_with_a_gap": 100.0}, "partly_crystallised": false, "strongest_bragg_peak_of_the_cations": 0.271, "mean_atom_of_the_channel_faces": {"bonds_to_insulator_anions": 2.062, "bonds_to_insulator_cations": 0.562, "bonds_along_the_face": 0.0, "share_with_under_four_bonds": 0.125}, "largest_force_left_ev_angstrom": 0.122, "quench_ps": 14.1, "structure_from_learned_potential": {"lattice_angstrom": [[12.697, 0.0, 0.0], [0.0, 12.697, 0.0], [0.0, 0.0, 33.176]], "sites_fractional": [["Ga", 0.014, 0.0172, 0.4706], ["In", 0.2673, 0.2764, 0.4706], ["Ga", 0.9893, 0.5435, 0.4734], ["In", 0.227, 0.7643, 0.4975], ["Ga", 0.5178, 0.0365, 0.4722], ["In", 0.7232, 0.2516, 0.4742], ["Ga", 0.475, 0.4858, 0.4607], ["In", 0.7371, 0.778, 0.5058], ["Sb", 0.1042, 0.3879, 0.4329], ["Sb", 0.3834, 0.1352, 0.424], ["Sb", 0.1204, 0.8707, 0.4319], ["Sb", 0.3681, 0.6496, 0.4348], ["Sb", 0.6185, 0.3809, 0.4199], ["Sb", 0.8803, 0.1377, 0.4306], ["Sb", 0.6265, 0.8791, 0.4372], ["Sb", 0.8588, 0.6587, 0.4331], ["Ga", 0.0051, 0.2578, 0.383], ["In", 0.2507, 0.9994, 0.3825], ["Ga", 0.9966, 0.7473, 0.3834], ["In", 0.2496, 0.5061, 0.3854], ["Ga", 0.5006, 0.2509, 0.378], ["In", 0.7507, 0.9991, 0.384], ["Ga", 0.5032, 0.7552, 0.3863], ["In", 0.7623, 0.5135, 0.3816], ["Sb", 0.1164, 0.125, 0.3349], ["Sb", 0.3836, 0.375, 0.3349], ["Sb", 0.1164, 0.625, 0.3349], ["Sb", 0.3836, 0.875, 0.3349], ["Sb", 0.6164, 0.125, 0.3349], ["Sb", 0.8836, 0.375, 0.3349], ["Sb", 0.6164, 0.625, 0.3349], ["Sb", 0.8836, 0.875, 0.3349], ["Ga", 0.0, 0.0, 0.287], ["In", 0.25, 0.25, 0.287], ["Ga", 0.0, 0.5, 0.287], ["In", 0.25, 0.75, 0.287], ["Ga", 0.5, 0.0, 0.287], ["In", 0.75, 0.25, 0.287], ["Ga", 0.5, 0.5, 0.287], ["In", 0.75, 0.75, 0.287], ["Sb", 0.1164, 0.375, 0.2392], ["Sb", 0.3836, 0.125, 0.2392], ["Sb", 0.1164, 0.875, 0.2392], ["Sb", 0.3836, 0.625, 0.2392], ["Sb", 0.6164, 0.375, 0.2392], ["Sb", 0.8836, 0.125, 0.2392], ["Sb", 0.6164, 0.875, 0.2392], ["Sb", 0.8836, 0.625, 0.2392], ["Ga", 0.0, 0.25, 0.1914], ["In", 0.25, 0.0, 0.1914], ["Ga", 0.0, 0.75, 0.1914], ["In", 0.25, 0.5, 0.1914], ["Ga", 0.5, 0.25, 0.1914], ["In", 0.75, 0.0, 0.1914], ["Ga", 0.5, 0.75, 0.1914], ["In", 0.75, 0.5, 0.1914], ["Sb", 0.1164, 0.125, 0.1435], ["Sb", 0.3836, 0.375, 0.1435], ["Sb", 0.1164, 0.625, 0.1435], ["Sb", 0.3836, 0.875, 0.1435], ["Sb", 0.6164, 0.125, 0.1435], ["Sb", 0.8836, 0.375, 0.1435], ["Sb", 0.6164, 0.625, 0.1435], ["Sb", 0.8836, 0.875, 0.1435], ["Ga", 0.0026, 0.9993, 0.0982], ["In", 0.2554, 0.2478, 0.0946], ["Ga", 0.9993, 0.5002, 0.0978], ["In", 0.2468, 0.7559, 0.0952], ["Ga", 0.4961, 0.0035, 0.0973], ["In", 0.7414, 0.2588, 0.0977], ["Ga", 0.5017, 0.4984, 0.0954], ["In", 0.7528, 0.7445, 0.0956], ["Sb", 0.1159, 0.3791, 0.0498], ["Sb", 0.3946, 0.1295, 0.0468], ["Sb", 0.123, 0.8937, 0.0475], ["Sb", 0.3849, 0.6297, 0.0477], ["Sb", 0.6191, 0.38, 0.0458], ["Sb", 0.8824, 0.1278, 0.0579], ["Sb", 0.6141, 0.8758, 0.0529], ["Sb", 0.89, 0.6221, 0.0486], ["Ga", 0.9899, 0.2488, 0.0093], ["In", 0.2763, 0.9953, 0.9974], ["Ga", 0.9977, 0.7666, 0.0067], ["In", 0.1971, 0.5618, 0.0126], ["Ga", 0.5349, 0.2309, 0.9986], ["In", 0.7371, 0.0206, 0.0127], ["Ga", 0.4794, 0.782, 0.0058], ["In", 0.7897, 0.4646, 0.003], ["O", 0.1002, 0.6216, 0.4931], ["O", 0.4015, 0.6957, 0.6184], ["O", 0.006, 0.8744, 0.7792], ["O", 0.0478, 0.3113, 0.7863], ["Al", 0.6416, 0.0355, 0.7523], ["Al", 0.7368, 0.7188, 0.6331], ["Ta", 0.9447, 0.3459, 0.659], ["Al", 0.4764, 0.9072, 0.7888], ["Al", 0.1035, 0.4598, 0.7899], ["Al", 0.749, 0.0097, 0.5809], ["Al", 0.4544, 0.9497, 0.7021], ["O", 0.3702, 0.6193, 0.7643], ["O", 0.6873, 0.3074, 0.5325], ["O", 0.8005, 0.8181, 0.8993], ["Al", 0.5841, 0.8245, 0.5678], ["Al", 0.0018, 0.1199, 0.9317], ["O", 0.0063, 0.4779, 0.7512], ["O", 0.6387, 0.201, 0.679], ["Al", 0.5948, 0.2029, 0.5426], ["O", 0.8475, 0.7345, 0.8181], ["Al", 0.1928, 0.8168, 0.5875], ["O", 0.5249, 0.0145, 0.9227], ["Al", 0.3129, 0.8532, 0.8358], ["O", 0.7872, 0.4631, 0.9415], ["O", 0.6972, 0.3686, 0.6103], ["O", 0.7187, 0.7738, 0.6818], ["O", 0.7282, 0.1314, 0.7719], ["O", 0.421, 0.5308, 0.6533], ["O", 0.9967, 0.822, 0.8662], ["O", 0.2953, 0.9019, 0.6236], ["O", 0.706, 0.4106, 0.6927], ["O", 0.3164, 0.9511, 0.7091], ["O", 0.3217, 0.2256, 0.8098], ["Al", 0.6952, 0.8596, 0.807], ["O", 0.8988, 0.829, 0.9775], ["O", 0.4614, 0.6503, 0.8823], ["O", 0.6054, 0.4358, 0.8822], ["Al", 0.9208, 0.8432, 0.5834], ["O", 0.082, 0.3044, 0.6548], ["Al", 0.3223, 0.0365, 0.6357], ["Al", 0.7475, 0.4658, 0.7979], ["O", 0.6497, 0.7609, 0.843], ["Al", 0.2793, 0.5464, 0.734], ["Al", 0.5271, 0.692, 0.8375], ["Al", 0.3013, 0.6076, 0.6382], ["Al", 0.7349, 0.4738, 0.8911], ["Al", 0.9429, 0.1258, 0.7134], ["Ta", 0.3116, 0.3605, 0.8502], ["O", 0.6112, 0.7399, 0.6095], ["O", 0.3002, 0.6965, 0.9297], ["O", 0.3031, 0.0704, 0.9432], ["O", 0.5294, 0.4982, 0.5137], ["Al", 0.1645, 0.7282, 0.9366], ["Al", 0.439, 0.3996, 0.5349], ["O", 0.766, 0.5401, 0.8425], ["Al", 0.1682, 0.2423, 0.7881], ["O", 0.3323, 0.0948, 0.8716], ["O", 0.5782, 0.5455, 0.5859], ["O", 0.4512, 0.3076, 0.6625], ["O", 0.8345, 0.2622, 0.639], ["Al", 0.9273, 0.8641, 0.8229], ["O", 0.258, 0.8121, 0.7811], ["O", 0.7491, 0.5573, 0.7574], ["O", 0.9815, 0.0059, 0.8349], ["Al", 0.2274, 0.4116, 0.5867], ["O", 0.0098, 0.6323, 0.5829], ["O", 0.9523, 0.9908, 0.9214], ["O", 0.1131, 0.0902, 0.9009], ["O", 0.7022, 0.1458, 0.5744], ["O", 0.898, 0.6234, 0.895], ["Al", 0.6159, 0.795, 0.7185], ["O", 0.2371, 0.2793, 0.888], ["O", 0.446, 0.3508, 0.8744], ["O", 0.4982, 0.2845, 0.9517], ["O", 0.8765, 0.7592, 0.5439], ["O", 0.1388, 0.8599, 0.9279], ["O", 0.2349, 0.2192, 0.7419], ["O", 0.8422, 0.8098, 0.6248], ["Al", 0.3177, 0.6258, 0.8828], ["Al", 0.3992, 0.0147, 0.9067], ["O", 0.1811, 0.5761, 0.7716], ["Al", 0.1523, 0.7082, 0.6789], ["Al", 0.8561, 0.0697, 0.8056], ["O", 0.2424, 0.2781, 0.6036], ["O", 0.9124, 0.2176, 0.9176], ["O", 0.1927, 0.9253, 0.8485], ["O", 0.2871, 0.4968, 0.8703], ["O", 0.4335, 0.0055, 0.5126], ["Al", 0.7717, 0.2785, 0.5759], ["Al", 0.2943, 0.09, 0.821], ["Al", 0.2647, 0.6785, 0.7921], ["O", 0.4995, 0.5075, 0.9466], ["O", 0.6056, 0.1394, 0.4955], ["Al", 0.5128, 0.3896, 0.9202], ["O", 0.6317, 0.1282, 0.9862], ["O", 0.5193, 0.0592, 0.7302], ["O", 0.4966, 0.8518, 0.6683], ["O", 0.5259, 0.4734, 0.7262], ["O", 0.8279, 0.3582, 0.7816], ["O", 0.3721, 0.8626, 0.9799], ["Al", 0.9659, 0.5679, 0.7141], ["O", 0.6776, 0.6236, 0.9059], ["O", 0.8063, 0.9393, 0.8149], ["Al", 0.3308, 0.2127, 0.5674], ["O", 0.4682, 0.8888, 0.5814], ["O", 0.0451, 0.6189, 0.6744], ["Al", 0.1065, 0.5976, 0.5448], ["O", 0.8138, 0.358, 0.8829], ["Al", 0.1473, 0.1943, 0.6331], ["Al", 0.7098, 0.3076, 0.6602], ["O", 0.1289, 0.6311, 0.902], ["O", 0.1125, 0.6837, 0.9831], ["Al", 0.6416, 0.0743, 0.9349], ["Al", 0.8042, 0.6844, 0.7683], ["O", 0.5745, 0.7313, 0.5283], ["O", 0.2441, 0.1245, 0.6625], ["Ta", 0.7778, 0.6962, 0.8716], ["Al", 0.6907, 0.5063, 0.614], ["O", 0.5813, 0.6568, 0.7272], ["Al", 0.9458, 0.3495, 0.755], ["O", 0.2535, 0.2269, 0.5263], ["O", 0.2583, 0.6247, 0.6917], ["Al", 0.225, 0.8881, 0.7389], ["Al", 0.8032, 0.2192, 0.8835], ["O", 0.7184, 0.9788, 0.6303], ["Al", 0.8518, 0.9029, 0.9375], ["O", 0.058, 0.1581, 0.9769], ["Al", 0.98, 0.4118, 0.5602], ["O", 0.888, 0.9822, 0.5749], ["O", 0.4599, 0.2517, 0.7387], ["O", 0.442, 0.0625, 0.6619], ["Al", 0.3698, 0.9641, 0.5541], ["Al", 0.6504, 0.5305, 0.7082], ["O", 0.0079, 0.4316, 0.9194], ["Al", 0.9924, 0.8135, 0.7323], ["O", 0.0813, 0.1107, 0.602], ["O", 0.9764, 0.4469, 0.6137], ["O", 0.0428, 0.5072, 0.8336], ["Al", 0.4189, 0.832, 0.6265], ["Al", 0.5209, 0.621, 0.6266], ["O", 0.7936, 0.5999, 0.6056], ["O", 0.4694, 0.2637, 0.5547], ["Al", 0.0282, 0.0192, 0.5711], ["Al", 0.8905, 0.3595, 0.9311], ["O", 0.9319, 0.5147, 0.5279], ["Al", 0.19, 0.1079, 0.7124], ["O", 0.218, 0.3805, 0.8007], ["Ta", 0.0196, 0.5458, 0.8858], ["O", 0.1552, 0.0037, 0.749], ["Al", 0.0579, 0.5605, 0.6246], ["O", 0.4499, 0.7967, 0.8199], ["Al", 0.3538, 0.3116, 0.763], ["Ta", 0.4975, 0.1864, 0.6903], ["O", 0.8409, 0.0612, 0.6901], ["O", 0.9218, 0.8722, 0.6959], ["O", 0.6877, 0.907, 0.5515], ["Al", 0.8638, 0.6208, 0.5568], ["O", 0.0651, 0.1212, 0.6927], ["O", 0.5445, 0.568, 0.8114], ["O", 0.5128, 0.7378, 0.9523], ["O", 0.0488, 0.0371, 0.5202], ["O", 0.7407, 0.6111, 0.5275], ["O", 0.4984, 0.856, 0.7416], ["O", 0.2009, 0.6964, 0.5545], ["O", 0.9501, 0.0904, 0.7663], ["O", 0.3249, 0.4201, 0.7241], ["O", 0.906, 0.4691, 0.6863], ["O", 0.3472, 0.4466, 0.5675], ["O", 0.3659, 0.9766, 0.8068], ["O", 0.6494, 0.3618, 0.808], ["Al", 0.3956, 0.7997, 0.9322], ["O", 0.1959, 0.5165, 0.6227], ["Al", 0.0619, 0.0192, 0.7888], ["O", 0.0602, 0.8782, 0.5855], ["O", 0.26, 0.8825, 0.545], ["O", 0.7442, 0.9817, 0.9519], ["Al", 0.2378, 0.1483, 0.9053], ["Ta", 0.0782, 0.9357, 0.8839], ["O", 0.9239, 0.2697, 0.7131], ["O", 0.9251, 0.6851, 0.7399], ["O", 0.4197, 0.3968, 0.8028], ["Al", 0.5352, 0.4189, 0.8332], ["O", 0.6873, 0.939, 0.7184], ["O", 0.8214, 0.1843, 0.833], ["O", 0.7075, 0.7806, 0.7641], ["O", 0.3903, 0.3828, 0.4845], ["O", 0.8972, 0.3414, 0.9856], ["Al", 0.4346, 0.4263, 0.6884], ["Al", 0.7404, 0.2542, 0.7966], ["O", 0.3713, 0.8814, 0.8908], ["O", 0.1937, 0.7236, 0.6303], ["Ta", 0.7916, 0.9266, 0.6752], ["Al", 0.5014, 0.581, 0.7594], ["Al", 0.5454, 0.6203, 0.925], ["O", 0.1273, 0.7999, 0.716], ["O", 0.3451, 0.081, 0.5853], ["O", 0.6941, 0.1608, 0.9013], ["O", 0.2754, 0.7074, 0.8437], ["O", 0.1558, 0.1161, 0.8113], ["O", 0.898, 0.3054, 0.5598], ["O", 0.1174, 0.4513, 0.5545], ["Al", 0.6052, 0.5969, 0.537], ["O", 0.6397, 0.5799, 0.6565], ["O", 0.6033, 0.9606, 0.7978]]}, "structure_after_r2scan": {"lattice_angstrom": [[12.697, 0.0, 0.0], [0.0, 12.697, 0.0], [0.0, 0.0, 33.176]], "sites_fractional": [["Ga", 0.0148, 0.0052, 0.4687], ["In", 0.2693, 0.2697, 0.4699], ["Ga", 0.9927, 0.5286, 0.4725], ["In", 0.2293, 0.7445, 0.4961], ["Ga", 0.5103, 0.0227, 0.4707], ["In", 0.7192, 0.238, 0.4671], ["Ga", 0.4788, 0.4787, 0.4623], ["In", 0.7453, 0.7531, 0.504], ["Sb", 0.1048, 0.3785, 0.4324], ["Sb", 0.3812, 0.128, 0.4228], ["Sb", 0.1225, 0.8598, 0.4318], ["Sb", 0.3728, 0.6421, 0.436], ["Sb", 0.6155, 0.3773, 0.4178], ["Sb", 0.8832, 0.129, 0.4292], ["Sb", 0.6235, 0.8677, 0.4381], ["Sb", 0.8647, 0.6502, 0.4332], ["Ga", 0.0024, 0.2533, 0.3819], ["In", 0.2458, 0.9941, 0.3823], ["Ga", 0.9966, 0.7471, 0.3826], ["In", 0.2482, 0.5045, 0.3863], ["Ga", 0.4963, 0.2466, 0.3772], ["In", 0.7453, 0.9924, 0.3849], ["Ga", 0.5027, 0.7532, 0.386], ["In", 0.7601, 0.5115, 0.3814], ["Sb", 0.1164, 0.125, 0.3349], ["Sb", 0.3836, 0.375, 0.3349], ["Sb", 0.1164, 0.625, 0.3349], ["Sb", 0.3836, 0.875, 0.3349], ["Sb", 0.6164, 0.125, 0.3349], ["Sb", 0.8836, 0.375, 0.3349], ["Sb", 0.6164, 0.625, 0.3349], ["Sb", 0.8836, 0.875, 0.3349], ["Ga", 0.0, 0.0, 0.287], ["In", 0.25, 0.25, 0.287], ["Ga", 0.0, 0.5, 0.287], ["In", 0.25, 0.75, 0.287], ["Ga", 0.5, 0.0, 0.287], ["In", 0.75, 0.25, 0.287], ["Ga", 0.5, 0.5, 0.287], ["In", 0.75, 0.75, 0.287], ["Sb", 0.1164, 0.375, 0.2392], ["Sb", 0.3836, 0.125, 0.2392], ["Sb", 0.1164, 0.875, 0.2392], ["Sb", 0.3836, 0.625, 0.2392], ["Sb", 0.6164, 0.375, 0.2392], ["Sb", 0.8836, 0.125, 0.2392], ["Sb", 0.6164, 0.875, 0.2392], ["Sb", 0.8836, 0.625, 0.2392], ["Ga", 0.0, 0.25, 0.1914], ["In", 0.25, 0.0, 0.1914], ["Ga", 0.0, 0.75, 0.1914], ["In", 0.25, 0.5, 0.1914], ["Ga", 0.5, 0.25, 0.1914], ["In", 0.75, 0.0, 0.1914], ["Ga", 0.5, 0.75, 0.1914], ["In", 0.75, 0.5, 0.1914], ["Sb", 0.1164, 0.125, 0.1435], ["Sb", 0.3836, 0.375, 0.1435], ["Sb", 0.1164, 0.625, 0.1435], ["Sb", 0.3836, 0.875, 0.1435], ["Sb", 0.6164, 0.125, 0.1435], ["Sb", 0.8836, 0.375, 0.1435], ["Sb", 0.6164, 0.625, 0.1435], ["Sb", 0.8836, 0.875, 0.1435], ["Ga", 0.0054, 0.9964, 0.0979], ["In", 0.2578, 0.2452, 0.0943], ["Ga", 0.0013, 0.4971, 0.0973], ["In", 0.2484, 0.754, 0.0952], ["Ga", 0.4987, 0.0003, 0.0969], ["In", 0.7444, 0.2553, 0.0968], ["Ga", 0.5045, 0.4952, 0.0951], ["In", 0.7555, 0.7402, 0.0954], ["Sb", 0.1145, 0.371, 0.0485], ["Sb", 0.3943, 0.1225, 0.0455], ["Sb", 0.1211, 0.886, 0.0461], ["Sb", 0.3867, 0.6259, 0.0476], ["Sb", 0.6177, 0.3726, 0.0439], ["Sb", 0.8839, 0.1215, 0.0559], ["Sb", 0.6151, 0.8701, 0.0515], ["Sb", 0.8878, 0.6126, 0.047], ["Ga", 0.9918, 0.2396, 0.0063], ["In", 0.2774, 0.9844, 0.9967], ["Ga", 0.9977, 0.7543, 0.006], ["In", 0.2031, 0.5492, 0.0126], ["Ga", 0.5345, 0.2197, 0.9967], ["In", 0.7387, 0.0132, 0.0108], ["Ga", 0.4812, 0.7745, 0.0039], ["In", 0.7896, 0.4532, 0.0004], ["O", 0.1038, 0.6067, 0.4917], ["O", 0.4057, 0.6785, 0.6162], ["O", 0.007, 0.8572, 0.7771], ["O", 0.0457, 0.2978, 0.7901], ["Al", 0.6362, 0.0242, 0.7496], ["Al", 0.7352, 0.6994, 0.633], ["Ta", 0.9516, 0.3246, 0.661], ["Al", 0.4757, 0.8926, 0.7871], ["Al", 0.1036, 0.4474, 0.7895], ["Al", 0.7527, 0.9925, 0.5775], ["Al", 0.4543, 0.9324, 0.6999], ["O", 0.3698, 0.6015, 0.7633], ["O", 0.6829, 0.2899, 0.525], ["O", 0.8016, 0.8042, 0.8963], ["Al", 0.5897, 0.8074, 0.5642], ["Al", 0.0007, 0.1049, 0.9289], ["O", 0.0056, 0.4604, 0.7509], ["O", 0.6353, 0.1914, 0.6762], ["Al", 0.5946, 0.1816, 0.537], ["O", 0.8493, 0.7158, 0.8155], ["Al", 0.1964, 0.7989, 0.5858], ["O", 0.5226, 0.0002, 0.9218], ["Al", 0.3134, 0.8381, 0.8342], ["O", 0.7856, 0.4489, 0.9386], ["O", 0.708, 0.3432, 0.6032], ["O", 0.7186, 0.7627, 0.6808], ["O", 0.7082, 0.1309, 0.7653], ["O", 0.4258, 0.5154, 0.6526], ["O", 0.0007, 0.803, 0.8638], ["O", 0.3007, 0.8827, 0.6193], ["O", 0.6987, 0.4129, 0.6735], ["O", 0.3155, 0.9236, 0.7014], ["O", 0.316, 0.2099, 0.8074], ["Al", 0.6956, 0.846, 0.8046], ["O", 0.9016, 0.812, 0.9738], ["O", 0.4609, 0.6371, 0.8804], ["O", 0.6028, 0.4213, 0.8802], ["Al", 0.9232, 0.8254, 0.5832], ["O", 0.0896, 0.2829, 0.6556], ["Al", 0.3175, 0.0149, 0.6371], ["Al", 0.743, 0.4512, 0.7959], ["O", 0.6505, 0.7449, 0.8396], ["Al", 0.2787, 0.5309, 0.7327], ["Al", 0.5269, 0.6772, 0.8357], ["Al", 0.3058, 0.5918, 0.6374], ["Al", 0.7326, 0.4585, 0.8885], ["Al", 0.9324, 0.1082, 0.7148], ["Ta", 0.3103, 0.3469, 0.8483], ["O", 0.6143, 0.7246, 0.6058], ["O", 0.3019, 0.6837, 0.9282], ["O", 0.3008, 0.0568, 0.9415], ["O", 0.536, 0.4816, 0.5146], ["Al", 0.1667, 0.7124, 0.937], ["Al", 0.4457, 0.3819, 0.5343], ["O", 0.7635, 0.5254, 0.8401], ["Al", 0.1651, 0.2273, 0.7884], ["O", 0.3309, 0.0802, 0.8699], ["O", 0.5874, 0.521, 0.5887], ["O", 0.4466, 0.291, 0.6602], ["O", 0.844, 0.2413, 0.6419], ["Al", 0.9291, 0.8416, 0.821], ["O", 0.2584, 0.7969, 0.7779], ["O", 0.7478, 0.54, 0.7535], ["O", 0.9851, 0.9871, 0.8339], ["Al", 0.2339, 0.3967, 0.585], ["O", 0.0125, 0.6117, 0.5842], ["O", 0.9518, 0.975, 0.9189], ["O", 0.1116, 0.0743, 0.8979], ["O", 0.7067, 0.1282, 0.5674], ["O", 0.897, 0.6071, 0.8925], ["Al", 0.6131, 0.7824, 0.7167], ["O", 0.2348, 0.2645, 0.8858], ["O", 0.4442, 0.3343, 0.8722], ["O", 0.4973, 0.2688, 0.9489], ["O", 0.8816, 0.7388, 0.544], ["O", 0.1401, 0.8432, 0.9267], ["O", 0.2223, 0.2093, 0.74], ["O", 0.8408, 0.7922, 0.6236], ["Al", 0.317, 0.6126, 0.8815], ["Al", 0.397, 0.001, 0.9056], ["O", 0.1797, 0.5627, 0.7696], ["Al", 0.1538, 0.6901, 0.677], ["Al", 0.8692, 0.0484, 0.81], ["O", 0.2473, 0.2624, 0.6005], ["O", 0.9082, 0.2002, 0.9147], ["O", 0.1926, 0.9094, 0.8466], ["O", 0.2876, 0.4835, 0.8682], ["O", 0.4374, 0.0077, 0.5159], ["Al", 0.7712, 0.2639, 0.5657], ["Al", 0.2923, 0.0737, 0.8194], ["Al", 0.2643, 0.6643, 0.7903], ["O", 0.4961, 0.4937, 0.944], ["O", 0.6057, 0.1251, 0.4885], ["Al", 0.5107, 0.3754, 0.9182], ["O", 0.6326, 0.1182, 0.9837], ["O", 0.5113, 0.0438, 0.7285], ["O", 0.5027, 0.8369, 0.666], ["O", 0.5323, 0.4565, 0.7241], ["O", 0.8237, 0.3434, 0.7808], ["O", 0.374, 0.8533, 0.9776], ["Al", 0.9668, 0.5493, 0.7129], ["O", 0.6756, 0.6097, 0.9034], ["O", 0.8091, 0.9211, 0.8141], ["Al", 0.3341, 0.1914, 0.565], ["O", 0.4725, 0.8695, 0.5779], ["O", 0.0496, 0.5962, 0.6736], ["Al", 0.104, 0.58, 0.5438], ["O", 0.8095, 0.3412, 0.8801], ["Al", 0.1536, 0.1811, 0.6285], ["Al", 0.7133, 0.2852, 0.653], ["O", 0.1304, 0.6126, 0.9036], ["O", 0.1171, 0.6724, 0.9841], ["Al", 0.6393, 0.0606, 0.9333], ["Al", 0.8034, 0.6685, 0.7656], ["O", 0.5844, 0.7087, 0.5263], ["O", 0.2371, 0.1064, 0.6618], ["Ta", 0.777, 0.681, 0.8695], ["Al", 0.6975, 0.4801, 0.6215], ["O", 0.5786, 0.644, 0.727], ["Al", 0.9458, 0.3327, 0.7577], ["O", 0.2577, 0.2073, 0.5236], ["O", 0.2609, 0.6091, 0.6903], ["Al", 0.2257, 0.8711, 0.7349], ["Al", 0.7987, 0.203, 0.881], ["O", 0.7213, 0.9668, 0.6274], ["Al", 0.8504, 0.8882, 0.9355], ["O", 0.0584, 0.1497, 0.9729], ["Al", 0.9852, 0.3923, 0.5591], ["O", 0.8913, 0.964, 0.5735], ["O", 0.4512, 0.2368, 0.736], ["O", 0.4408, 0.0475, 0.6595], ["Al", 0.3705, 0.9483, 0.5544], ["Al", 0.649, 0.5246, 0.7055], ["O", 0.0054, 0.4126, 0.9163], ["Al", 0.9909, 0.7982, 0.7296], ["O", 0.0842, 0.0973, 0.5988], ["O", 0.9827, 0.4208, 0.6129], ["O", 0.046, 0.4977, 0.833], ["Al", 0.426, 0.8147, 0.624], ["Al", 0.5254, 0.6057, 0.625], ["O", 0.797, 0.5783, 0.6075], ["O", 0.472, 0.2438, 0.5518], ["Al", 0.0303, 0.0019, 0.5697], ["Al", 0.8868, 0.3432, 0.9284], ["O", 0.943, 0.5014, 0.5278], ["Al", 0.1759, 0.0994, 0.7107], ["O", 0.2191, 0.3681, 0.7978], ["Ta", 0.0204, 0.5308, 0.8855], ["O", 0.159, 0.9879, 0.7463], ["Al", 0.0621, 0.536, 0.6243], ["O", 0.4496, 0.7821, 0.8182], ["Al", 0.3475, 0.2978, 0.7614], ["Ta", 0.4942, 0.1711, 0.6883], ["O", 0.8281, 0.0477, 0.6916], ["O", 0.9188, 0.8619, 0.6948], ["O", 0.6927, 0.8901, 0.5477], ["Al", 0.8677, 0.6013, 0.5593], ["O", 0.051, 0.0965, 0.6925], ["O", 0.5437, 0.5519, 0.8099], ["O", 0.5133, 0.7251, 0.9507], ["O", 0.0474, 0.0203, 0.5185], ["O", 0.7492, 0.5876, 0.5282], ["O", 0.4946, 0.8405, 0.7399], ["O", 0.1994, 0.6791, 0.553], ["O", 0.9483, 0.0716, 0.767], ["O", 0.3259, 0.4059, 0.7223], ["O", 0.9059, 0.4503, 0.6854], ["O", 0.3527, 0.4315, 0.5656], ["O", 0.3652, 0.9616, 0.8049], ["O", 0.6455, 0.3481, 0.8059], ["Al", 0.3966, 0.7873, 0.9305], ["O", 0.2014, 0.4984, 0.6217], ["Al", 0.0648, 0.9994, 0.7865], ["O", 0.0634, 0.8618, 0.5844], ["O", 0.2641, 0.8637, 0.542], ["O", 0.7439, 0.9689, 0.95], ["Al", 0.2356, 0.1336, 0.9035], ["Ta", 0.0798, 0.9173, 0.883], ["O", 0.9269, 0.2536, 0.7157], ["O", 0.9237, 0.6689, 0.7367], ["O", 0.418, 0.3801, 0.8011], ["Al", 0.5329, 0.4033, 0.8317], ["O", 0.6778, 0.9249, 0.7157], ["O", 0.8154, 0.1642, 0.8303], ["O", 0.7097, 0.7673, 0.7617], ["O", 0.3951, 0.3716, 0.4836], ["O", 0.8943, 0.3278, 0.9827], ["Al", 0.4363, 0.4092, 0.6872], ["Al", 0.7345, 0.2385, 0.7943], ["O", 0.371, 0.8678, 0.8888], ["O", 0.1982, 0.7068, 0.6289], ["Ta", 0.7874, 0.9121, 0.6736], ["Al", 0.5012, 0.5637, 0.7581], ["Al", 0.5439, 0.6068, 0.9235], ["O", 0.1247, 0.7842, 0.7129], ["O", 0.3399, 0.0629, 0.586], ["O", 0.6892, 0.1447, 0.8983], ["O", 0.2742, 0.6935, 0.842], ["O", 0.154, 0.098, 0.8093], ["O", 0.9002, 0.2889, 0.5534], ["O", 0.1225, 0.4336, 0.5532], ["Al", 0.615, 0.5747, 0.54], ["O", 0.6426, 0.5861, 0.6566], ["O", 0.6031, 0.9459, 0.7951]]}, "definitions": "The barrier for holes is the channel's valence edge less the insulator's, and that for electrons is the insulator's conduction edge less the channel's. By our own rule, the glass's valence edge passes over one filled level for every 20 anions, which in oxides usually puts it 0.2 to 0.7 eV under the highest, and with nitrogen can put it further. Its conduction edge passes over up to as many empty levels that are spread over fewer than ten atoms.", "notes_on_the_results": {"caveats": ["The channel has next to no gap in this calculation, and any that the real one has would lower the barrier for electrons."]}, "run_times": ["r²SCAN and HSE06 on the channel's crystal in our DFT code (8 atoms): 296 s on 16 vCPUs (Intel Xeon).", "melt, quench and vibrations of the glass with PET-MAD, 6 runs (120 atoms): 1,662 to 2,682 s each on 4 vCPUs (AMD EPYC).", "r²SCAN relaxation of the glass in our DFT code, 6 runs (120 atoms): 97 to 299 s each on 16 vCPUs (AMD EPYC, Intel Xeon).", "levels of the glass in our DFT code, once with HSE06 and twice with dielectric-dependent PBE0, 6 runs (120 atoms): 149 to 371 s each on 16 vCPUs (AMD EPYC, Intel Xeon).", "melt and quench of the insulator on the channel with PET-MAD, 10 runs (292 atoms): 1,198 to 2,751 s each on 16 vCPUs (AMD EPYC).", "r²SCAN relaxation of the stack in our DFT code, 10 runs (292 atoms): 301 to 688 s each on 16 vCPUs (AMD EPYC, Intel Xeon)."]}